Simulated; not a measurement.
{"formula": "NaAmS2", "space_group": "R-3m", "property": "relaxed structure and formation energy", "method": {"name": "r²SCAN", "program": "dft", "known_error": "On compounds of Pa to Cm in our tests, with or without rVV10, it missed over 50 measured formation enthalpies by 0.07 to 0.08 eV per atom and 147 volumes by 2.2% on average."}, "notes": ["DFT took every step of the relaxation. No distortion of lower symmetry was looked for, except any that an order of spins or orbitals brings, so the crystal may be unstable against one.", "The values with spin–orbit coupling rest on a further run, with no atom moved and the spins started along c. All the others leave it out. With Pa to Cm we haven't tested the coupling's effect on the formation energy against measurement, and it can differ much between functionals and between programs.", "The hull is built from a list of measured and predicted phases of these elements, in the same method. Most of those were relaxed by a learned potential and then loosely by DFT, which in a few left the potential's cell as it was.", "In our tests the cohesive energies of Th to Cm missed by up to 1 eV per atom.", "The density takes Am's mass number as 243.", "The states at the Fermi level are averaged over about 0.1 eV.", "Nearly all the compounds of Am from which the hull is built are copies of like elements' compounds, so a missing competing phase is likelier than usual.", "A partly filled 5f shell has several states in r²SCAN, and a calculation can end in one that is up to 0.1 eV per atom above the lowest, with another gap and another ranking of the magnetic orders. In our tests against measurement, r²SCAN bound trivalent americium too weakly, by about 0.8 eV for each Am atom, and tetravalent by 0.4. So it can make americium divalent where it really isn't.", "The moments on americium are the spins alone, without the orbital moment. In trivalent americium, the usual kind, the orbital moment cancels the spin, so americium may really have no moment.", "Americium has no stable isotope, so this crystal is radioactive.", "r²SCAN puts the filled 5f levels of americium too high and the empty ones too low, which can close a gap, and then makes its magnetic order unreliable.", "r²SCAN can give a metal moments that are too large, or that the real one lacks, and can choose the wrong order."], "values": {"formation_energy_eV_per_atom": -1.838, "energy_above_hull_meV_per_atom": 0, "cohesive_energy_eV_per_atom": 4.16, "band_gap_eV": 0.0, "states_at_fermi_level_per_eV_per_atom": 0.57, "unenhanced_sommerfeld_coefficient_mJ_per_K2_per_mol_of_atoms": 1.34, "density_g_per_cm3": 5.79, "volume_Å3_per_atom": 23.69, "magnetic_order": "ferromagnetic", "kind_of_order_is_decided_in_this_method": true, "net_moment_μB_per_formula_unit": 6.0, "formation_energy_with_spin_orbit_eV_per_atom": -1.882, "band_gap_with_spin_orbit_eV": 0.0, "states_at_fermi_level_with_spin_orbit_per_eV_per_atom": 0.59, "dimensions_of_bonding": 3, "is_polar": false, "nearest_neighbours_Å": {"Am–S": 2.8, "Na–S": 2.95}, "neighbours": {"Na": "6 S at 2.95 Å [NaS₆ octahedron]", "Am": "6 S at 2.80 Å [AmS₆ octahedron, angles 86 to 94°]", "S": "3 Am at 2.80 Å and 3 Na at 2.95 Å"}, "lowest_mixture_of_other_formulas": [{"formula": "Na3Am5S8", "space_group": "R-3m", "share_of_atoms": 0.571, "formation_energy_eV_per_atom": -1.978, "structure_is_by_analogy": true}, {"formula": "Na2AmS3", "space_group": "C2/m", "share_of_atoms": 0.429, "formation_energy_eV_per_atom": -1.533, "structure_is_by_analogy": true}], "energy_above_that_mixture_meV_per_atom": -51}, "structure": {"cell": {"a": 4.099, "c": 19.535}, "sites": [["Na", "3a", 0, 0, 0], ["Am", "3b", 0, 0, 0.5], ["S", "6c", 0, 0, 0.2431]], "relaxed_in": "r²SCAN", "before_relaxation": {"source": "a guess, made by putting other elements into another crystal's structure, with its cell estimated from like compounds, by learned potentials and a fit to DFT's volumes", "space_group": "R-3m", "cell": {"a": 4.063, "c": 19.919}, "sites": [["Na", "3a", 0, 0, 0], ["Am", "3b", 0, 0, 0.5], ["S", "6c", 0, 0, 0.2437]]}}, "notes_on_the_results": {"notes": ["Through its 6 S, Na shares edges with 6 Na and 6 Am, and corners with 6 Am. Through its 6 S, Am shares edges with 6 Na and 6 Am, and corners with 6 Na.", "The formation energy is relative to bcc Na, distorted double hcp Am (antiferromagnetic in r²SCAN, unlike the real metal) and orthorhombic S₈.", "Another structure of this formula, one built by analogy with a form of NaNdS₂, in space group I4_1/amd, lies 14 meV per atom above the crystal.", "The relaxed crystal is itself among the listed phases, one built by analogy with a form of NaSmS₂."]}, "run_times": {"relaxation_and_ground_state": ["r²SCAN single point, 9 runs (spin-polarised): from 11 s to 37 s (both of those: 4 atoms, 196 k-points, light settings) on 4 vCPUs (Intel Xeon), summing to 3.0 min.", "r²SCAN single point, 8 runs (spin-polarised): from 5 s (8 atoms, 128 k-points, light settings) to 62 s (16 atoms, 400 k-points, light settings) on 16 vCPUs, summing to 3.0 min.", "r²SCAN relaxation, 3 runs (4 atoms, spin-polarised): from 28 s (500 k-points, 6 steps) to 2.1 min (2,560 k-points, 4 steps) on 16 vCPUs (Intel Xeon), summing to 4.1 min.", "r²SCAN single point with band energies, 3 runs (4 atoms, 2,704 k-points, spin-polarised): from 28 s (bands at 11 k-points) to 34 s (bands at 213 k-points) on 16 vCPUs (Intel Xeon), summing to 92 s.", "r²SCAN single point with density of states (4 atoms, 1,372 k-points, spin-polarised): 18 s on 16 vCPUs (Intel Xeon).", "r²SCAN+SOC single point with density of states (4 atoms, 1,372 k-points): 82 s on 16 vCPUs (Intel Xeon).", "Together these used 2.9 vCPU-hours."]}}